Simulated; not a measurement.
{"formula": "LaVGe3", "space_group": "P6_3/mmc", "property": "Raman spectrum", "method": {"name": "harmonic modes at Γ, from force constants by displacements in r²SCAN", "program": "The DFT code, with our own scripts for the modes and their symmetries", "known_error": "In our tests on 8 metals, half of 23 measured Raman lines were met within 2.1%, but three were 13 to 15% off."}, "notes": ["Only a few kinds of bond are examined in naming a mode's motion, so it may also stretch others.", "The lines' areas aren't calculated.", "Scattering by magnons is left out.", "The k-points can move a metal's low modes far: in our tests a denser mesh raised one by half in one metal, and made a large imaginary one real in another.", "The remaining notes are on the crystal's structure and ground state.", "r²SCAN can give a metal moments that are too large, or that the real one lacks, and can choose the wrong order."], "caution": "Some of these results are doubtful; see the notes after them.", "values": {"lines_allowed_by_symmetry": 5, "strongest_line_cm-1": null, "strongest_line_percent_of_area": null, "strongest_line_efficiency_1e-9_per_cm_per_sr": null, "total_efficiency_1e-9_per_cm_per_sr": null, "lines": [{"frequency_cm-1": 75, "symmetry": "E2g", "kinetic_energy_and_motion": "La 71%, Ge 29%"}, {"frequency_cm-1": 143, "symmetry": "E1g", "kinetic_energy_and_motion": "Ge 100%"}, {"frequency_cm-1": 161, "symmetry": "E2g", "kinetic_energy_and_motion": "Ge 82%, La 18%"}, {"frequency_cm-1": 216, "symmetry": "E2g", "kinetic_energy_and_motion": "Ge 89%; stretches Ge–Ge"}, {"frequency_cm-1": 252, "symmetry": "A1g", "kinetic_energy_and_motion": "Ge 100%; stretches Ge–Ge"}], "optical_modes_by_where_symmetry_allows_them": {"Raman": "A1g + E1g + 3E2g", "infrared": "2A2u + 3E1u", "neither Raman nor infrared": "A2g + 2B1g + B1u + 2B2u + 2E2u"}}, "structure": {"cell": {"a": 6.26, "c": 5.814}, "sites": [["La", "2c", "1/3", "2/3", 0.25], ["V", "2a", 0, 0, 0], ["Ge", "6h", 0.803, 0.606, 0.25]], "relaxed_in": "r²SCAN", "starting_structure": "a calculated one from the Materials Project"}, "ground_state": {"method": "r²SCAN", "program": "dft", "energy_above_hull_meV_per_atom": 0, "magnetic_order": "antiferromagnetic"}, "notes_on_the_results": {"notes": ["In r²SCAN the crystal has no gap, so any laser would be in resonance.", "A separate calculation of its harmonic spectrum, by frozen waves, found no imaginary mode at its own wavevectors."]}, "run_times": {"this_property": ["r²SCAN finite-difference Γ-point phonons with their ground state (10 atoms, 576 k-points, spin-polarised): 7.3 min on 16 vCPUs (AMD EPYC)."]}}